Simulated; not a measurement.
{"formula": "ZnAl2Te4", "space_group": "I-4", "property": "dielectric response", "method": {"name": "r²SCAN perturbation theory for the field, and r²SCAN+rVV10 finite displacements for the vibrations, at 0 K", "program": "dft", "known_error": "In our tests against measurements, in r²SCAN, electronic permittivities of main-group and closed-shell compounds were typically 4% too high (65 crystals), and static ones under 20 were 4% off (85, mostly measured at room temperature)."}, "notes": ["The indices and the reflectance, at normal incidence, hold well below the gap and above the vibrations, and the polarisability is by Clausius and Mossotti's relation. A single permittivity is a mean over directions, and the single index and the reflectance follow from the mean electronic permittivity. The principal indices are listed lowest first, and the birefringence is their spread.", "Tensors have x along a and y in the plane of a and b, and a Born tensor is that of the atom at its site's listed position, with a row for each direction of the field. An element's sites are numbered in the structure's order.", "The listed frequencies are harmonic, at Γ and transverse, with each degenerate set given once. Stability away from Γ wasn't calculated.", "The static permittivity is for a cell that keeps its shape, so it leaves out any part from a piezoelectric strain.", "The values leave out spin–orbit coupling.", "The remaining notes are on the crystal's structure and ground state.", "The gap in r²SCAN+rVV10 is typically 20 to 30% too narrow, by our tests.", "With spin–orbit coupling a gap in r²SCAN+rVV10 is usually too narrow, so it needn't be nearer the real one than the gap without."], "values": {"static_permittivity": 9.66, "electronic_permittivity": 7.37, "ionic_permittivity": 2.29, "refractive_index": 2.72, "principal_refractive_indices": [2.713, 2.713, 2.721], "birefringence": 0.009, "reflectance_below_the_gap": 0.213, "electronic_polarisability_Å3_per_formula_unit": 34.6, "static_permittivity_tensor": [[9.61, 0, 0], [0, 9.61, 0], [0, 0, 9.77]], "electronic_permittivity_tensor": [[7.36, 0, 0], [0, 7.36, 0], [0, 0, 7.41]], "born_charges_e": [{"site": "Zn", "mean": 2.05, "tensor": [[2.16, -0.28, 0], [0.28, 2.16, 0], [0, 0, 1.85]]}, {"site": "Al1", "mean": 2.39, "tensor": [[2.47, 0.48, 0], [-0.48, 2.47, 0], [0, 0, 2.24]]}, {"site": "Al2", "mean": 2.4, "tensor": [[2.19, -0.05, 0], [0.05, 2.19, 0], [0, 0, 2.82]]}, {"site": "Te", "mean": -1.71, "tensor": [[-1.79, -0.47, -0.46], [-0.39, -1.62, 0.35], [-0.41, 0.39, -1.73]]}], "infrared_active_frequencies_cm-1": [64, 81, 88, 101, 165, 181, 275, 292, 321, 330], "permittivity_that_each_adds": [0.14, 0.0, 0.02, 0.07, 0.55, 0.17, 0.51, 0.42, 0.38, 0.04], "other_optical_frequencies_cm-1": [106, 133, 149], "highest_polar_longitudinal_frequency_cm-1": 338}, "structure": {"cell": {"a": 6, "c": 11.829}, "sites": [["Zn", "2a", 0, 0, 0], ["Al", "2b", 0, 0, 0.5], ["Al", "2c", 0, 0.5, 0.25], ["Te", "8g", 0.2349, 0.2617, 0.6328]], "relaxed_in": "r²SCAN+rVV10", "starting_structure": "a calculated one from the Materials Project"}, "ground_state": {"method": "r²SCAN+rVV10", "program": "dft", "energy_above_hull_meV_per_atom": 0, "magnetic_order": "none"}, "notes_on_the_results": {"notes": ["Of the 2.29 that the ions add to the mean permittivity, 0.55 comes from the vibration at 165 cm⁻¹ (kinetic energy 65% Zn and 35% Te), 0.51 from that at 275 cm⁻¹ (84% Al and 16% Te) and 0.42 from that at 292 cm⁻¹ (86% Al and 14% Te). The lowest vibration that adds 0.1 or more is at 64 cm⁻¹ (78% Te and 18% Zn), and adds 0.14. The polar vibrations' mean frequency, weighted by what each adds and taken over inverse squares, is 165 cm⁻¹.", "The lowest optical vibration's kinetic energy is 78% Te and 18% Zn, and the highest one's 91% Al."]}, "run_times": {"this_property": ["r²SCAN+rVV10 finite-difference Γ-point phonons with their ground state (7 atoms, 75 k-points): 41 s on 16 vCPUs (AMD EPYC).", "r²SCAN DFPT permittivity and Born charges with their ground state (7 atoms, 75 k-points, 7×7×7 k-mesh for the density and further k-points of its own for the field's response): 25 s on 16 vCPUs (AMD EPYC).", "Together these used 18 vCPU-minutes."]}}